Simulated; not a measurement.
{"formula": "SrTiN2", "space_group": "P4/nmm", "property": "Seebeck coefficient against doping and temperature", "of": {"carriers": "holes"}, "method": {"name": "Boltzmann equation at a constant relaxation time, on HSE06's bands with spin–orbit coupling, as our own script fitted them to its levels and r²SCAN's", "program": "The DFT code and BoltzTraP2 26.3.1"}, "notes": ["BoltzTraP2 interpolated the bands from 288 k-points that symmetry leaves distinct, and misses further points near the edges by about 1 meV.", "Each mass is that of one parabolic band with as many holes and the same conductivity or Seebeck coefficient.", "The values without an axis are for grains of all orientations side by side.", "While one sign of carrier conducts, the coefficient depends on how the relaxation time changes with energy, and not on its length. The second set of values has scattering in proportion to the density of states, which in doped crystals missed measurements by more, nearly always falling short, and sometimes had the wrong sign.", "Doping only moves the Fermi level in the static crystal's bands, which is crude at 10²¹ per cm³. Phonon drag and polarons are left out, and whether the crystal can be so doped or so heated isn't calculated.", "The remaining notes are on the crystal's structure and ground state.", "The gap in r²SCAN is typically 20 to 30% too narrow, by our tests."], "caution": "Some of these results are doubtful; see the notes after them.", "values": {"net_doping_per_cm3": [1e+18, 1e+19, 1e+20, 1e+21], "seebeck_coefficient_microvolt_per_K": {"300 K": [616, 420, 240, 87], "600 K": [722, 524, 329, 147], "900 K": [772, 574, 376, 186]}, "seebeck_coefficient_with_scattering_by_density_of_states_microvolt_per_K": {"300 K": [464, 273, 129, 59], "600 K": [626, 429, 245, 101], "900 K": [703, 506, 312, 142]}, "seebeck_coefficient_by_axis_microvolt_per_K": {"a": {"300 K": [609, 414, 237, 89], "600 K": [724, 526, 331, 151], "900 K": [776, 578, 381, 191]}, "c": {"300 K": [654, 456, 257, 76], "600 K": [716, 517, 319, 125], "900 K": [749, 551, 352, 155]}}, "conductivity_over_relaxation_time_1e18_per_ohm_m_s": {"300 K": [0.043, 0.43, 4.3, 40], "600 K": [0.04, 0.4, 4.0, 38], "900 K": [0.037, 0.37, 3.7, 35]}, "conductivity_over_relaxation_time_by_axis_1e18_per_ohm_m_s": {"a": {"300 K": [0.056, 0.55, 5.4, 50], "600 K": [0.051, 0.51, 5.0, 48], "900 K": [0.048, 0.48, 4.7, 46]}, "c": {"300 K": [0.019, 0.19, 2.1, 21], "600 K": [0.02, 0.2, 2.0, 18], "900 K": [0.017, 0.17, 1.7, 15]}}, "fermi_level_below_the_valence_band_top_eV": {"300 K": [-0.1, -0.04, 0.03, 0.14], "600 K": [-0.28, -0.16, -0.03, 0.12], "900 K": [-0.48, -0.3, -0.12, 0.09]}, "conductivity_mass_in_electron_masses": {"300 K": [0.65, 0.65, 0.66, 0.7], "600 K": [0.7, 0.7, 0.7, 0.74], "900 K": [0.75, 0.75, 0.76, 0.8]}, "seebeck_mass_in_electron_masses": {"300 K": [2.6, 2.6, 2.9, 3.0], "600 K": [2.9, 3.0, 3.0, 3.0], "900 K": [2.9, 2.9, 2.9, 2.8]}, "highest_power_factor_over_relaxation_time_1e10_W_per_m_K2_s": {"300 K": 34, "600 K": 82, "900 K": 120}, "doping_at_that_power_factor_per_cm3": {"300 K": 5e+20, "600 K": 9e+20, "900 K": 1e+21}, "seebeck_coefficient_at_that_power_factor_microvolt_per_K": {"300 K": 133, "600 K": 152, "900 K": 186}, "gap_of_these_bands_eV": 1.94}, "structure": {"origin_choice": 2, "cell": {"a": 3.879, "c": 7.706}, "sites": [["Sr", "2c", 0.25, 0.25, 0.3382], ["Ti", "2c", 0.25, 0.25, 0.9133], ["N", "2a", 0.75, 0.25, 0], ["N", "2c", 0.25, 0.25, 0.6765]], "relaxed_in": "r²SCAN", "starting_structure": "a calculated one from the Materials Project"}, "ground_state": {"method": "r²SCAN", "program": "dft", "energy_above_hull_meV_per_atom": 0, "magnetic_order": "none"}, "notes_on_the_results": {"notes": ["The bands are r²SCAN's, corrected by a fit to HSE06's own levels at 44 k-points. Near the edges the fit misses a point that is left out of it by about 1 meV, on average.", "The bands have a gap of 1.94 eV, against a gap of 1.16 eV in r²SCAN with spin–orbit coupling.", "Within 0.3 eV of their top, the valence bands have maxima at Γ (one valley), at Γ (one valley, 0.04 eV lower) and at M (one valley, shared by 2 bands, 0.05 eV lower). Valleys with a barrier of under 15 meV between them count as one.", "The highest power factor is sought among the dopings of 10¹⁷ to 10²¹ per cm³ that give the coefficient the carriers' own sign, and leave the Fermi level within 0.5 eV of the gap. At 900 K it is still rising at one of those limits."], "on_the_method": {"known_error": "In our only tests with gaps over 1 eV in r²SCAN, on three oxides and TiCoSb, whose gaps reach 2.2 eV, it fell short of all 14 measured coefficients, typically by a third."}}, "run_times": {"this_property": ["r²SCAN+SOC single point with band energies, 4 runs (8 atoms, 72 k-points): from 7 s (bands at 46 k-points) to 14 s (bands at 127 k-points) on 16 vCPUs (AMD EPYC), summing to 42 s.", "r²SCAN+SOC single point with band energies, 2 runs (8 atoms, 72 k-points): 12 s (bands at 7 k-points) and 14 s (bands at 12 k-points) on 4 vCPUs (AMD EPYC).", "Gaussian-process model of a hybrid's correction to the bands, 3 runs: 2 s each on 4 vCPUs (Intel Xeon), summing to 6 s.", "HSE06+SOC single point with band energies, 2 runs (8 atoms, 75 k-points, light settings): 78 s (bands at 14 k-points) and 83 s (bands at 18 k-points) on 16 vCPUs (AMD EPYC).", "BoltzTraP2, band interpolation and Boltzmann transport (8 atoms, 9 bands, 288 irreducible k-points): 7 s on 4 vCPUs (Intel Xeon).", "BoltzTraP2, band interpolation and search for valleys (8 atoms, 9 bands, 288 irreducible k-points): 3 s on 4 vCPUs (Intel Xeon).", "Together these used 57 vCPU-minutes."]}}